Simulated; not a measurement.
{"material": "amorphous SiO₂/largely crystalline HfO₂ with an oxide layer of 75% Ge and 25% Pr", "family": "dipole layers between amorphous silica and largely crystalline hafnia", "design": {"dopant": "Ge", "codopant": "Pr", "share": 25}, "added_cations_1e14_per_cm2": {"Ge": 5.44, "Pr": 1.81}, "method": "Learned potentials made this structure. NEP89 quenched the two films, and PET-MAD relaxed them, and then, with every mass set to 25 u, melted the middle of the stack at 5000 K, held it at 3200 K for 4.5 ps, cooled it to 1400 K in 9 ps and then to 100 K, and relaxed it. r²SCAN in our DFT code at 500 eV (PAW, Γ point, dipole correction) then relaxed it for up to 12 steps, towards 0.12 eV/Å. Atoms tagged 0 stayed where the potentials put them, and those tagged 2 moved as one body. The undoped stacks' and crystalline oxides' values were calculated beforehand in our DFT code, with the same PAW files. A threshold shift is the vacuum step of a blank, which is the same stack with a layer of HfO₂, less this stack's. The learned potential is poor for open 4f shells, so it melted La in place of Pr, and only the DFT relaxation tells the two apart. There Pr is trivalent, with its 4f electrons held in the core, so their levels are left out of the gap.", "check_against_measurements": "This method missed its check: for six elements, differences between mean shifts were 0.32 V off, where 0.25 was allowed and predicting no change gives 0.44. That supports a large change's direction, and not its size. The other quantities are unchecked. No measured shift was compared for Ge. No measured shift was compared for Pr.", "limits": "There is no silicon channel, gate metal or fixed charge, and the layer was put at the interface by hand. The potentials have no explicit long-range electrostatics. PET-MAD's energies favour large dipoles more than r²SCAN's do, so it probably exaggerates differences between layers. The slab's free faces can set its gap. The melt's height is fixed by an assumed volume for each oxide, which the added thickness mostly repeats.", "note": "This is one small glass. Its step scatters from glass to glass by 0.6 to 1.2 V, depending on the layer, so only the mean of many is a prediction. A state's shares are as our DFT code divides it among the atoms, and another division would give other shares.", "caution": "Some of these results are doubtful; see the notes after them.", "zero_of_the_shifts": "The blank only adds HfO₂ to HfO₂, which should shift nothing, yet its vacuum step lies 0.26 ± 0.05 V from that of the stack with no layer, for an unknown cause. So the zero of these shifts is unsure by about that much, and those from the blank were mostly more negative than the measured ones. This layer's mean shift is negative from the blank and positive from the stack with no layer, so the calculation doesn't show which way it moves a threshold.", "threshold_shift_of_all_cells_V": {"mean": -0.194, "standard_error": 0.071, "cells": 126, "mean_from_the_stack_with_no_layer": 0.079}, "r2SCAN": {"vacuum_step_hafnia_less_silica_eV": -0.684, "slab_gap_eV": 3.704, "highest_filled_state_shares": {"O": 0.95, "Si": 0.0, "Hf": 0.04, "Ge": 0.0, "Pr": 0.0}, "lowest_empty_state_shares": {"O": 0.56, "Si": 0.01, "Hf": 0.2, "Ge": 0.22, "Pr": 0.02}, "threshold_shift_V": -0.744, "largest_force_left_eV_per_angstrom": 0.065, "dopants": {"Ge": {"effective_coordination_number": 3.95, "oxygen_bond_angstrom": 1.759, "share_of_its_oxygens_on_Si": 0.1, "share_of_its_oxygens_on_Hf": 0.71}, "Pr": {"effective_coordination_number": 5.45, "oxygen_bond_angstrom": 2.452, "share_of_its_oxygens_on_Si": 0.15, "share_of_its_oxygens_on_Hf": 0.77}}, "Si_O_Si_bridges": 46, "oxygens_on_one_Si": 4, "O_O_bonds": 0}, "structure_from_the_learned_potentials": {"cell_angstrom": [10.5, 10.5, 29.0], "elements": "O Si Si Si O O O Si O O O Si Si O Si O Si Si Si O Si O O Si O O O Si Si O O O O O Si O O Si O O Si O O O O Si O O Si O O O O Si O Si O O O Si Si O O Si O O O O O O O O O O O O O O O Hf O O O Hf O O O Hf O O Hf O Hf O O O O Hf O O O Hf O O Hf O O Hf Hf Hf O O O Hf O Hf O O O O O Hf Hf Hf Hf O O O Hf Hf O O Hf O O O Hf Hf Hf O Hf O O O O Ge O O O O Pr Pr Ge O Ge Ge O Ge O O O O O O O Ge O", "tags": "00111100000110111001000110100110001110100111110011010100111110001101111012212111111212121221211121122221122121122121221212122111122212221121222111111111111111111111111", "positions_angstrom": [[3.377, 3.662, 5.772], [4.443, 4.417, 6.756], [7.278, 6.716, 8.862], [3.866, 1.19, 12.064], [10.169, 8.712, 11.589], [1.618, 6.9, 12.236], [4.053, 10.207, 8.221], [3.452, 9.07, 7.218], [10.32, 10.194, 5.586], [0.429, 7.787, 6.869], [9.6, 4.135, 7.084], [3.982, 8.957, 11.662], [4.976, 10.478, 9.529], [0.727, 4.237, 5.128], [4.743, 3.998, 12.552], [4.33, 1.132, 10.485], [1.209, 8.496, 12.117], [1.226, 7.245, 8.217], [0.24, 4.218, 8.202], [3.42, 4.967, 12.795], [5.361, 7.169, 6.7], [0.87, 9.965, 8.041], [9.397, 2.346, 5.095], [9.678, 7.758, 10.335], [0.817, 1.333, 9.8], [4.699, 8.564, 6.314], [8.254, 2.073, 10.502], [9.644, 3.925, 5.497], [10.428, 0.563, 8.716], [2.426, 9.071, 11.183], [9.121, 10.424, 9.422], [4.219, 6.012, 6.633], [7.773, 5.666, 7.728], [6.551, 6.678, 5.708], [1.423, 2.258, 10.971], [4.909, 3.984, 10.901], [9.96, 3.878, 9.565], [0.819, 9.331, 6.54], [4.477, 2.426, 12.886], [2.749, 7.837, 8.056], [1.814, 3.294, 5.975], [8.371, 7.861, 9.331], [2.255, 1.405, 12.048], [4.258, 10.219, 12.672], [5.904, 4.585, 13.498], [3.074, 6.261, 11.887], [6.019, 4.172, 6.363], [0.948, 5.666, 8.314], [7.831, 0.529, 10.216], [6.522, 0.403, 9.248], [9.992, 1.498, 7.462], [9.449, 6.314, 11.016], [1.41, 1.772, 5.565], [3.684, 4.276, 9.855], [2.364, 9.515, 6.09], [7.235, 5.285, 6.218], [4.187, 7.458, 12.302], [2.374, 3.379, 10.276], [0.551, 7.827, 9.529], [9.296, 3.235, 10.889], [7.988, 5.78, 11.454], [4.112, 3.984, 8.281], [5.928, 7.349, 8.228], [10.37, 1.303, 5.881], [6.986, 5.823, 10.183], [0.101, 2.825, 11.769], [1.483, 3.366, 7.573], [7.521, 10.246, 11.596], [4.964, 9.097, 10.396], [8.387, 4.225, 11.848], [3.229, 5.816, 10.306], [8.346, 4.826, 5.102], [0.006, 8.518, 17.72], [3.365, 5.294, 22.088], [10.364, 0.043, 22.084], [1.525, 2.077, 20.223], [6.863, 7.822, 21.897], [1.59, 3.351, 15.532], [7.454, 8.696, 17.512], [4.993, 5.27, 18.777], [3.745, 3.926, 19.474], [9.273, 3.352, 16.534], [7.757, 6.411, 15.445], [10.365, 3.82, 23.473], [1.648, 8.646, 19.591], [8.613, 2.526, 23.845], [9.512, 6.2, 17.858], [1.614, 1.157, 22.367], [7.393, 0.835, 18.172], [5.113, 7.779, 23.853], [3.365, 3.819, 23.47], [4.793, 7.351, 15.458], [5.116, 1.156, 22.367], [9.75, 8.462, 15.05], [1.17, 5.931, 20.137], [6.777, 6.238, 18.184], [3.363, 2.568, 21.884], [1.576, 9.954, 17.859], [1.26, 3.941, 18.039], [1.618, 4.967, 23.904], [3.364, 0.041, 22.081], [8.614, 6.412, 22.384], [1.613, 2.526, 23.838], [8.804, 9.065, 19.728], [8.209, 4.617, 17.864], [8.614, 10.223, 23.901], [10.365, 5.296, 22.092], [7.081, 7.757, 19.524], [10.363, 9.076, 23.48], [0.478, 2.241, 16.796], [4.068, 4.32, 16.823], [5.114, 2.525, 23.839], [10.357, 2.572, 21.886], [8.898, 7.696, 16.619], [5.115, 4.966, 23.903], [10.404, 7.459, 19.538], [10.355, 7.823, 21.898], [8.612, 7.78, 23.859], [2.797, 8.987, 16.534], [6.863, 2.57, 21.885], [6.936, 9.135, 14.171], [8.614, 1.159, 22.37], [3.355, 1.966, 19.413], [5.116, 6.408, 22.381], [6.866, 3.818, 23.472], [10.307, 0.701, 18.254], [5.122, 6.615, 20.263], [7.396, 6.656, 12.63], [6.714, 2.123, 19.71], [3.364, 9.075, 23.476], [6.866, 5.295, 22.089], [1.615, 10.222, 23.898], [0.555, 3.902, 20.074], [5.113, 10.221, 23.899], [1.612, 7.78, 23.851], [8.616, 4.968, 23.905], [6.434, 7.193, 14.256], [3.694, 8.35, 19.808], [6.864, 9.074, 23.479], [5.132, 2.051, 18.122], [1.614, 6.409, 22.381], [6.865, 0.041, 22.084], [3.362, 7.819, 21.896], [8.648, 6.602, 20.3], [0.673, 0.395, 15.833], [0.084, 9.874, 14.538], [5.07, 1.256, 20.35], [2.113, 6.155, 16.134], [8.514, 1.284, 20.307], [9.431, 0.311, 13.63], [7.852, 3.559, 14.38], [5.452, 10.2, 17.19], [2.265, 4.484, 16.643], [7.175, 1.597, 13.766], [8.829, 0.153, 18.98], [5.194, 2.866, 16.546], [5.017, 1.45, 15.628], [7.705, 0.015, 13.339], [5.55, 9.052, 19.431], [6.668, 3.818, 16.447], [6.628, 4.003, 19.165], [1.371, 9.274, 13.523], [3.408, 10.199, 18.899], [9.308, 3.774, 19.311], [2.217, 1.475, 17.683], [3.363, 7.352, 16.44], [3.806, 6.995, 18.156]]}, "structure_after_r2SCAN": {"cell_angstrom": [10.5, 10.5, 29.0], "elements": "O Si Si Si O O O Si O O O Si Si O Si O Si Si Si O Si O O Si O O O Si Si O O O O O Si O O Si O O Si O O O O Si O O Si O O O O Si O Si O O O Si Si O O Si O O O O O O O O O O O O O O O Hf O O O Hf O O O Hf O O Hf O Hf O O O O Hf O O O Hf O O Hf O O Hf Hf Hf O O O Hf O Hf O O O O O Hf Hf Hf Hf O O O Hf Hf O O Hf O O O Hf Hf Hf O Hf O O O O Ge O O O O Pr Pr Ge O Ge Ge O Ge O O O O O O O Ge O", "tags": "00111100000110111001000110100110001110100111110011010100111110001101111012212111111212121221211121122221122121122121221212122111122212221121222111111111111111111111111", "positions_angstrom": [[3.377, 3.662, 5.772], [4.443, 4.417, 6.756], [7.249, 6.679, 8.873], [3.871, 1.115, 12.1], [10.104, 8.6, 11.586], [1.544, 6.776, 12.162], [4.053, 10.207, 8.221], [3.452, 9.07, 7.218], [10.32, 10.194, 5.586], [0.429, 7.787, 6.869], [9.6, 4.135, 7.084], [3.932, 8.874, 11.675], [4.972, 10.418, 9.55], [0.727, 4.237, 5.128], [4.656, 3.943, 12.512], [4.363, 1.076, 10.529], [1.143, 8.371, 12.1], [1.226, 7.245, 8.217], [0.24, 4.218, 8.202], [3.315, 4.868, 12.743], [5.361, 7.169, 6.7], [0.87, 9.965, 8.041], [9.397, 2.346, 5.095], [9.643, 7.674, 10.316], [0.825, 1.292, 9.811], [4.699, 8.564, 6.314], [8.266, 1.934, 10.585], [9.644, 3.925, 5.497], [10.428, 0.563, 8.716], [2.371, 8.993, 11.218], [9.131, 10.375, 9.4], [4.219, 6.012, 6.633], [7.773, 5.666, 7.728], [6.551, 6.678, 5.708], [1.43, 2.209, 10.985], [4.879, 3.917, 10.884], [9.939, 3.787, 9.54], [0.819, 9.331, 6.54], [4.464, 2.384, 12.915], [2.749, 7.837, 8.056], [1.814, 3.294, 5.975], [8.328, 7.825, 9.347], [2.268, 1.357, 12.052], [4.225, 10.129, 12.681], [5.804, 4.613, 13.43], [3.01, 6.179, 11.843], [6.019, 4.172, 6.363], [0.948, 5.666, 8.314], [7.831, 0.395, 10.24], [6.521, 0.317, 9.261], [9.992, 1.498, 7.462], [9.444, 6.191, 10.925], [1.41, 1.772, 5.565], [3.66, 4.229, 9.837], [2.364, 9.515, 6.09], [7.235, 5.285, 6.218], [4.126, 7.355, 12.289], [2.362, 3.327, 10.262], [0.516, 7.815, 9.514], [9.292, 3.14, 10.881], [7.987, 5.678, 11.416], [4.112, 3.984, 8.281], [5.928, 7.349, 8.228], [10.37, 1.303, 5.881], [6.963, 5.737, 10.155], [0.106, 2.776, 11.767], [1.483, 3.366, 7.573], [7.492, 10.015, 11.549], [4.891, 9.023, 10.391], [8.355, 4.12, 11.828], [3.211, 5.764, 10.267], [8.346, 4.826, 5.102], [-0.272, 7.912, 17.62], [3.041, 4.603, 21.958], [10.04, -0.648, 21.955], [1.226, 1.46, 20.098], [6.54, 7.13, 21.768], [1.283, 2.689, 15.435], [7.193, 8.034, 17.355], [4.699, 4.604, 18.635], [3.499, 3.252, 19.374], [8.981, 2.841, 16.364], [7.557, 5.821, 15.299], [10.041, 3.129, 23.344], [1.354, 8.013, 19.495], [8.289, 1.835, 23.715], [9.216, 5.604, 17.747], [1.291, 0.465, 22.238], [7.081, 0.158, 18.033], [4.79, 7.087, 23.723], [3.041, 3.127, 23.341], [4.585, 6.875, 15.405], [4.792, 0.464, 22.238], [9.571, 7.88, 14.897], [0.867, 5.29, 20.038], [6.463, 5.584, 18.046], [3.039, 1.876, 21.754], [1.292, 9.346, 17.745], [0.991, 3.367, 17.932], [1.294, 4.275, 23.775], [3.041, -0.651, 21.952], [8.291, 5.721, 22.255], [1.29, 1.835, 23.708], [8.493, 8.394, 19.605], [7.921, 4.014, 17.767], [8.291, 9.532, 23.772], [10.042, 4.605, 21.962], [6.783, 7.091, 19.386], [10.04, 8.384, 23.35], [0.166, 1.666, 16.776], [3.779, 3.651, 16.697], [4.791, 1.834, 23.71], [10.033, 1.88, 21.757], [8.691, 7.11, 16.48], [4.791, 4.274, 23.773], [10.106, 6.816, 19.426], [10.032, 7.131, 21.769], [8.288, 7.088, 23.73], [2.469, 8.346, 16.402], [6.539, 1.878, 21.755], [6.657, 8.746, 14.114], [8.29, 0.468, 22.24], [3.072, 1.315, 19.308], [4.793, 5.716, 22.251], [6.542, 3.127, 23.343], [10.001, 0.083, 18.2], [4.79, 5.935, 20.128], [7.41, 6.575, 12.568], [6.396, 1.457, 19.573], [3.041, 8.383, 23.347], [6.543, 4.603, 21.96], [1.292, 9.53, 23.769], [0.245, 3.249, 19.995], [4.79, 9.53, 23.77], [1.288, 7.088, 23.722], [8.293, 4.276, 23.776], [6.232, 6.703, 14.158], [3.382, 7.675, 19.677], [6.541, 8.382, 23.349], [4.847, 1.379, 17.983], [1.291, 5.717, 22.252], [6.542, -0.65, 21.955], [3.038, 7.128, 21.766], [8.335, 5.91, 20.165], [0.403, -0.19, 15.866], [-0.176, 9.378, 14.52], [4.774, 0.569, 20.22], [1.896, 5.503, 15.92], [8.174, 0.602, 20.184], [9.151, -0.088, 13.764], [7.663, 3.207, 14.34], [5.157, 9.513, 17.053], [1.987, 3.846, 16.507], [6.927, 1.245, 13.686], [8.513, -0.513, 18.853], [4.905, 2.186, 16.398], [4.678, 0.775, 15.486], [7.451, -0.36, 13.336], [5.248, 8.363, 19.289], [6.356, 3.184, 16.288], [6.352, 3.341, 19.02], [1.234, 9.062, 13.544], [3.137, 9.531, 18.736], [9.054, 3.071, 19.127], [1.909, 0.877, 17.62], [3.093, 6.737, 16.3], [3.494, 6.337, 18.013]]}, "notes_on_the_results": {"known_limit": "Where our DFT code holds a lanthanide's 4f shell in the core, it uses pslibrary's PAW files with an added f projector. That projector was set by agreement with VASP, so a repeat in VASP isn't wholly independent. "}, "run_times": ["melt and quench of 2 cells with the learned potential PET-MAD, 64 runs (167 atoms): 2,354 to 7,652 s each on 4 vCPUs (AMD EPYC, Intel Xeon).", "r²SCAN relaxation in our DFT code, 128 runs (167 atoms): 115 to 1,089 s each on 16 vCPUs (AMD EPYC, Intel Xeon).", "HSE06 single point in our DFT code, 4 runs (167 atoms): 449 to 905 s each on 16 vCPUs (AMD EPYC, Intel Xeon)."]}